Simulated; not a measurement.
{"formula": "Sr2Cu2S3", "space_group": "C2/m", "property": "effective masses", "method": {"name": "r²SCAN without spin–orbit coupling or phonons, as the bare bands' conductivity masses, averaged over each edge's carriers at 300 K", "program": "The DFT code and BoltzTraP2 26.3.1"}, "notes": ["A carrier's mass is the harmonic mean over directions.", "The distance to the next band is the least at one k-point, among the states within 0.1 eV of the edge.", "Coordinates of k are in the reciprocal axes of the conventional cell.", "The remaining notes are on the crystal's structure and ground state.", "r²SCAN puts Cu's and Ag's filled d levels too high, so such a compound's gap is typically 0.6 to 1.1 eV too narrow, and can close."], "caution": "Some of these results are doubtful; see the notes after them.", "structure": {"cell": {"a": 13.394, "b": 4.05, "c": 6.019, "beta": 105.86}, "sites": [["Sr", "4i", 0.3439, 0, 0.7997], ["Cu", "4i", 0.0948, 0, 0.7292], ["S", "2a", 0, 0, 0], ["S", "4i", 0.3328, 0, 0.3038]], "relaxed_in": "r²SCAN", "starting_structure": "a calculated one from the Alexandria database"}, "values": {"electron_mass_mₑ": 0.47, "electron_masses_by_direction_mₑ": {"at 3° from the normal to the ab plane": 0.3, "along b": 0.48, "at 3° from a": 0.96}, "electron_density_of_states_mass_mₑ": 0.81, "effective_density_of_conduction_states_at_300_K_per_cm3": 1.8e+19, "conduction_bottom_at": "near k = (1, 0.4, 0)", "distance_to_the_next_conduction_band_eV": 1.51, "hole_mass_mₑ": 1.1, "hole_masses_by_direction_mₑ": {"along b": 0.63, "at 6° from a": 1.0, "at 6° from the normal to the ab plane": 8.1}, "hole_density_of_states_mass_mₑ": 1.7, "effective_density_of_valence_states_at_300_K_per_cm3": 5.5e+19, "valence_top_at": "Γ", "distance_to_the_next_valence_band_eV": 0.0}, "ground_state": {"method": "r²SCAN", "program": "dft", "energy_above_hull_meV_per_atom": 64, "magnetic_order": "none"}, "notes_on_the_results": {"notes": ["The gap of these bands, 1.04 eV, is well under HSE06's with spin–orbit coupling, 1.83, so their edges may be other states than the real ones, or have other shapes."], "on_the_method": {"known_error": "These bands' gap is far from HSE06's, which our tests don't cover, and a light band's mass can then be off by a factor of two or more."}}, "run_times": {"this_property": ["r²SCAN single point with band energies, 2 runs (7 atoms, 72 k-points): 6 s (bands at 1 k-point) and 14 s (bands at 104 k-points) on 4 vCPUs (AMD EPYC).", "r²SCAN single point with band energies, 4 runs (7 atoms, 72 k-points): from 8 s (bands at 287 k-points) to 13 s (bands at 259 k-points) on 16 vCPUs (AMD EPYC), summing to 42 s.", "BoltzTraP2, band interpolation and Boltzmann transport (7 atoms, 3 bands, 610 irreducible k-points): 8 s on 4 vCPUs (AMD EPYC).", "Together these used 13 vCPU-minutes."]}}